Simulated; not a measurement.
{"formula": "MgZrCu", "space_group": "P-62m", "property": "magnetic ground state among collinear orders", "method": {"name": "r²SCAN", "program": "dft", "known_error": "On metals with no moment on V to Ni or in an f shell in our tests, it told rightly whether a magnet has a net moment or is an antiferromagnet in 4 of 7, gave moments to 7 of 18 that have no magnetic order, and made weak magnets' moments several times too large. Its competing phases and elements may have used any of our builds. Put on one zero, their energies agreed within 0.13 meV per atom in nine of ten, but about one magnetic run in fifty ended in another state."}, "notes": ["The moments are spins alone, and a site's is that within a sphere whose radius is about 0.4 of its atom's shortest bond.", "A label such as Cu2 counts that element's sites, in the structure's order.", "r²SCAN can give a metal moments that are too large, or that the real one lacks, and can choose the wrong order."], "caution": "Some of these results are doubtful; see the notes after them.", "values": {"magnetic_order": "ferromagnetic", "kind_of_order_is_decided_in_this_method": true, "net_moment_μB_per_formula_unit": 0.55, "magnetisation_T": 0.12, "site_moments_μB": {"Zr": 0.22, "Cu2": 0.09}, "spin_polarisation_at_fermi_level_percent": -18, "list_of_orders": [{"order": "parallel spins", "energy_meV_per_magnetic_atom": 0}, {"order": "spins opposed in 1/3 of the Zr–Zr pairs at 3.86 Å", "energy_meV_per_magnetic_atom": 11.8}, {"order": "spins opposed in 2/3 of the Zr–Zr pairs at 3.86 Å", "energy_meV_per_magnetic_atom": 13.8}, {"order": "no moments", "energy_meV_per_magnetic_atom": 29}]}, "structure": {"cell": {"a": 7.342, "c": 3.497}, "sites": [["Mg", "3f", 0.2547, 0, 0], ["Zr", "3g", 0.5927, 0, 0.5], ["Cu", "1b", 0, 0, 0.5], ["Cu", "2c", "1/3", "2/3", 0]], "relaxed_in": "r²SCAN", "starting_structure": "a calculated one from the Alexandria database"}, "ground_state": {"method": "r²SCAN", "program": "dft", "energy_above_hull_meV_per_atom": 78}, "notes_on_the_results": {"notes": ["By their coarse meshes of k-points, the list's energies can be several meV off.", "The polarisation is averaged over about 0.1 eV, and is negative since it favours the minority spin.", "This is the lowest state found from seven collinear starts. The list's distances and energies, per Zr, are from rougher runs with fewer k-points, on the structure relaxed from parallel spins. With the full k-points, and relaxed only where that promised a gain, the best other state lies 11.4 meV per Zr higher."]}}